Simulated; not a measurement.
{"formula": "CsLiSO4", "space_group": "Pnma", "property": "electric field gradients and quadrupole couplings", "method": {"name": "r²SCAN", "program": "dft", "known_error": "In our tests on 74 crystals, 83 quadrupole couplings of various elements lay typically 10% from the measured ones, and within 25% four times in five, though small ones can be far off."}, "notes": ["The gradients are for atoms at rest. Vzz is the tensor's principal value of largest size. A coupling is the size of eQVzz/h, for the isotope's tabulated quadrupole moment Q (Stone, IAEA, INDC(NDS)-0833, 2021). A site's number counts its element's sites in the structure's order.", "The remaining notes are on the crystal's structure and ground state.", "The gap in r²SCAN is typically 20 to 30% too narrow, by our tests."], "caution": "Some of these results are doubtful; see the notes after them.", "structure": {"cell": {"a": 8.659, "b": 5.456, "c": 9.567}, "sites": [["Cs", "4c", 0.0034, 0.25, 0.2184], ["Li", "4c", 0.3204, 0.25, 0.9171], ["S", "4c", 0.2091, 0.25, 0.5798], ["O", "4c", 0.0391, 0.25, 0.5783], ["O", "4c", 0.2653, 0.25, 0.7255], ["O", "8d", 0.2316, 0.5291, 0.0071]], "relaxed_in": "r²SCAN", "starting_structure": "a measured one from the Crystallography Open Database"}, "values": {"sites": {"Cs": {"Vzz_1e21_V_per_m2": 4.77, "asymmetry": 0.05, "isotope": "133Cs", "quadrupole_coupling_size_MHz": 0.396, "highest_NQR_line_MHz": 0.085}, "Li": {"Vzz_1e21_V_per_m2": 0.039, "asymmetry": 0.73, "Vzz_axis": "at 25° to its shortest bond (to O)", "isotope": "7Li", "quadrupole_coupling_size_MHz": 0.038, "highest_NQR_line_MHz": 0.021}, "S": {"Vzz_1e21_V_per_m2": -0.14, "asymmetry": 0.86, "isotope": "33S", "quadrupole_coupling_size_MHz": 0.234, "highest_NQR_line_MHz": 0.131}, "O1": {"Vzz_1e21_V_per_m2": 13.3, "asymmetry": 0.0, "isotope": "17O", "quadrupole_coupling_size_MHz": 8.25, "highest_NQR_line_MHz": 2.47}, "O2": {"Vzz_1e21_V_per_m2": 13.3, "asymmetry": 0.05, "isotope": "17O", "quadrupole_coupling_size_MHz": 8.22, "highest_NQR_line_MHz": 2.47}, "O3": {"Vzz_1e21_V_per_m2": 13.3, "asymmetry": 0.01, "isotope": "17O", "quadrupole_coupling_size_MHz": 8.26, "highest_NQR_line_MHz": 2.48}}}, "ground_state": {"method": "r²SCAN", "program": "dft", "energy_above_hull_meV_per_atom": 0, "magnetic_order": "none"}, "notes_on_the_results": {"notes": ["Where the asymmetry is near 1, Vzz's sign and axis say little."]}, "run_times": {"this_property": ["r²SCAN single point with electric field gradients (28 atoms, 90 k-points): 7 s on 16 vCPUs (AMD EPYC)."]}}